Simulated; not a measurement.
{"formula": "Ce2Hf2O5S2", "space_group": "I4/mmm", "property": "band gap", "method": {"name": "HSE06, without phonons or spin–orbit coupling", "program": "dft", "known_error": "We have no test on such magnets, and in our tests on 44 magnetic insulators of 3d metals HSE06 missed the measured gap by 0.7 eV on average."}, "notes": ["Spin–orbit coupling, which is left out, splits a partly filled f shell, and may change this gap markedly.", "Coordinates of k are in the reciprocal axes of the conventional cell.", "The remaining notes are on the crystal's structure and ground state.", "r²SCAN leaves the 4f electron of trivalent Ce at the Fermi level, which can make an insulator a metal. A partly filled 4f shell has several states in r²SCAN, and a calculation can end in one that is up to 0.1 eV per atom above the lowest.", "r²SCAN can choose the wrong magnetic order, or give one to a crystal that really has none."], "values": {"band_gap_eV": 2.49, "gap_type": "direct", "valence_top_at": "zone-boundary point k = (0, 0, 1)", "conduction_bottom_at": "zone-boundary point k = (0, 0, 1)", "least_direct_gap_eV": 2.49, "band_gap_with_spin_orbit_eV": null}, "structure": {"cell": {"a": 3.999, "c": 24.042}, "sites": [["Ce", "4e", 0, 0, 0.3293], ["Hf", "4e", 0, 0, 0.0805], ["O", "2a", 0, 0, 0], ["O", "8g", 0, 0.5, 0.1029], ["S", "4e", 0, 0, 0.2046]], "relaxed_in": "r²SCAN", "starting_structure": "a calculated one from the Alexandria database"}, "ground_state": {"method": "r²SCAN", "program": "dft", "energy_above_hull_meV_per_atom": 0, "band_gap_eV": 0.4, "band_gap_with_spin_orbit_eV": 0.36, "magnetic_order": "ferromagnetic", "kind_of_order_is_decided_in_this_method": false}, "notes_on_the_results": {"notes": ["Both edges belong to the majority spin.", "The valence bands are as high at Γ, to within 0.01 eV.", "HSE06 with spin–orbit coupling isn't set up here for magnets. The change that the coupling makes in r²SCAN would leave a gap of 2.45 eV, but what it does to this partly filled shell there needn't hold in HSE06."]}, "run_times": {"this_property": ["HSE06 single point with band energies, with its SCF unconverged, 2 runs (11 atoms, 49 k-points, bands at 5 k-points, spin-polarised): 31 s to 2.4 min each on 16 vCPUs.", "PBEsol+U single point, 2 runs (11 atoms, 15 k-points, spin-polarised): 25 to 26 s each on 4 vCPUs (Intel Xeon).", "PBEsol+U search for the lowest filling of the orbitals (11 atoms, 15 k-points, spin-polarised, light settings): 48 s on 4 vCPUs (Intel Xeon).", "HSE06 single point with band energies (11 atoms, 49 k-points, bands at 5 k-points, spin-polarised): 4.1 min on 16 vCPUs (Intel Xeon).", "Together these used 2.0 vCPU-hours."]}}